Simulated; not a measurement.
{"formula": "CaAl2Te4", "space_group": "P4/nbm", "property": "point defect", "of": {"defect": "F on Te's site"}, "method": {"name": "HSE06 supercell at one k-point, with the atoms held where r²SCAN+rVV10 left them after a search in PBEsol, and corrected for its size", "program": "VASP 6.6.1, with our DFT code for the band gap and the permittivities, and pydefect 0.10.1 for the correction"}, "notes": ["Charges from +1 to −1 were calculated, in a supercell of 56 atoms whose images lie 13.2 Å apart. There, at one mean-value k-point, away from Γ, VASP relaxed twelve defect structures with PBEsol, and then, with r²SCAN+rVV10, the best at each charge that the defect held. A relaxation stops, often at its first step in the second functional, once it is predicted to gain under 4 meV more in the first or 8 meV in the second, and that gain is counted. One that runs out of steps may have up to 50 meV left. The size correction (after Kumagai and Oba) uses a static permittivity of 12.2 to 12.9 by axis.", "Only the nearest neighbours are listed, so longer bonds may be left out.", "The remaining notes are on the crystal's structure and ground state.", "The gap in r²SCAN+rVV10 is typically 20 to 30% too narrow, by our tests.", "With spin–orbit coupling a gap in r²SCAN+rVV10 is usually too narrow, so it needn't be nearer the real one than the gap without."], "values": {"host_band_gap_eV": 1.98, "stable_charges": [1, -1], "further_charges_may_be_stable": true, "transition_levels": [{"charges": "+1/-1", "above_valence_band_eV": 1.76, "below_conduction_band_eV": 0.22}]}, "structure": {"origin_choice": 2, "cell": {"a": 8.08, "c": 6.703}, "sites": [["Ca", "2a", 0.25, 0.25, 0], ["Al", "2c", 0.75, 0.25, 0], ["Al", "2d", 0.75, 0.25, 0.5], ["Te", "8m", 0.0725, 0.9275, 0.2474]], "relaxed_in": "r²SCAN+rVV10", "starting_structure": "a calculated one, made by putting other elements into a structure from the Materials Project or the Crystallography Open Database and relaxing it with the learned potential PET-OMat"}, "ground_state": {"method": "r²SCAN+rVV10", "program": "our DFT code", "energy_above_hull_meV_per_atom": 7, "magnetic_order": "none"}, "notes_on_the_results": {"notes": ["VASP then ran HSE06 on four of the defect's structures and on the perfect cell, with the atoms held. Those are the states that were stable in r²SCAN or might become so, and the hybrid hasn't tested any other charge. The valence-band top is the perfect cell's highest level, moved by r²SCAN's step from its k-point to the true top, and the gap of 2.0 eV is HSE06's by our DFT code. These values leave out spin–orbit coupling, which narrows the ground state's gap by 0.12 eV.", "As the Fermi level rises through the gap, the defect's charge goes from +1 to −1. (+1/−1) lies 1.76 eV above the valence-band top and 0.22 eV below the conduction-band bottom. It takes more than one electron at once, but there the charge 0 lies 0.03 eV higher, so near that a negative U isn't shown.", "Counting from the valence-band top, the study from r²SCAN+rVV10's energies, in the same gap, has (+1/0) at 1.64 eV; (0/−1) at 1.78 eV.", "At a charge of +1, it has 1 Al at 1.74 Å and 1 Ca at 2.40 Å, where Te had 2 Al at 2.63 Å and 2 Ca at 3.41 Å (of which 1 Ca is now 4.15 Å away and 1 Al is now 4.29 Å away), and lies 1.2 Å off the site, and one Al atom has moved 1.3 Å away from the defect's site. At a charge of −1, it has 1 Al at 1.76 Å and 1 Ca at 2.31 Å, where Te had 2 Al at 2.63 Å and 2 Ca at 3.41 Å (of which 1 Ca is now 4.08 Å away and 1 Al is now 3.02 Å away), and lies 1.4 Å off the site, and one Al atom has moved 0.7 Å towards the defect's site."], "on_the_method": {"known_error": "Twenty donors' levels were 0.13 eV from measured ones on average, but the eight deeper than 0.1 eV were 0.3 off and the worst 1.2."}}, "run_times": {"this_property": ["Our DFT code, r²SCAN single point, 2 runs (14 atoms): 10 s (24 k-points) and 15 s (96 k-points) on 4 vCPUs (AMD EPYC).", "Our DFT code, r²SCAN single point with band energies (14 atoms, 24 k-points, bands at 53 k-points): 12 s on 16 vCPUs (AMD EPYC).", "Our DFT code, r²SCAN single point with band energies (14 atoms, 24 k-points, bands at 28 k-points): 20 s on 4 vCPUs (AMD EPYC).", "Our DFT code, HSE06 single point with band energies (14 atoms, 36 k-points, bands at 1 k-point): 53 s on 16 vCPUs (AMD EPYC).", "Our DFT code, r²SCAN single point with band energies (14 atoms, 54 k-points, bands at 4 k-points): 14 s on 4 vCPUs (Intel Xeon).", "Our DFT code, r²SCAN DFPT Γ-point phonons, permittivity and Born charges with their ground state (14 atoms, 36 k-points, further k-points of its own for the field's response): 1.8 min on 16 vCPUs (Intel Xeon).", "pydefect, finite-size charge corrections, 18 runs: 2 to 4 s each on 4 vCPUs, summing to 44 s.", "Its runs, timed or not, include those on the perfect crystal, and the semilocal search for the defect's structures."]}}